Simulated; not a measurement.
{"formula": "RaCrF4", "space_group": "I4/mcm", "property": "altermagnetism and spin splitting", "method": {"name": "r²SCAN+U (U = 1 eV on Cr)", "program": "dft", "known_error": "Its classing of a given order agreed with a second analysis for all 137 antiferromagnets in our tests, and r²SCAN overstated the largest splitting by 40% in the one metal that we set against photoemission (Yang et al., arXiv:2405.12575)."}, "notes": ["These values belong to the calculated collinear order, which may well not be the real one, and another order would have others.", "The remaining notes are on the crystal's structure and ground state.", "Nearly all the compounds of Ra from which the hull is built are copies of like elements' compounds, so a missing competing phase is likelier than usual.", "In our tests on five chlorides and bromides, the gap in r²SCAN with a U was up to 1.5 eV too narrow. We have tested no fluoride, whose gap may be several eV too narrow.", "r²SCAN+U can choose the wrong magnetic order, or give one to a crystal that really has none."], "caution": "Some of these results are doubtful; see the notes after them.", "values": {"is_altermagnet": true, "largest_spin_moment_within_a_sphere_μB": 3.03, "wave_type": "d", "mean_splitting_in_the_top_1_eV_of_filled_states_eV": 0.009, "mean_splitting_in_the_bottom_1_eV_of_empty_states_eV": 0.089, "largest_splitting_in_those_filled_states_eV": 0.046, "is_clearly_below_other_sorts_of_order": false, "best_other_order_less_best_altermagnet_meV_per_magnetic_atom": 0.0}, "structure": {"cell": {"a": 6.179, "c": 11.374}, "sites": [["Ra", "4a", 0, 0, 0.25], ["Cr", "4d", 0, 0.5, 0], ["F", "16l", 0.1605, 0.6605, 0.1204]], "relaxed_in": "r²SCAN+U (U = 1 eV on Cr)", "starting_structure": "a calculated one, made by putting other elements into a structure from the Materials Project or the Crystallography Open Database, with its cell estimated from like compounds, by learned potentials and a fit to DFT's volumes"}, "ground_state": {"method": "r²SCAN+U", "program": "dft", "energy_above_hull_meV_per_atom": 68, "magnetic_order": "antiferromagnetic", "kind_of_order_is_decided_in_this_method": false}, "notes_on_the_results": {"notes": ["In the calculated order, spins are opposed in all of the Cr–Cr pairs at 4.37 Å and in all at 5.69 Å. The real crystal's pattern can be another.", "It is an altermagnet, of d-wave type. No translation or inversion takes one spin's atoms to the other's, but a fourfold rotation does. So the two spins' bands are split, with a sign that changes across two surfaces through Γ. Of the orders that were searched, the best that isn't an altermagnet lies within 0.5 meV per Cr of it, which is too close to rank. That compares the best order of each sort on the structure and k-points of the search's rougher runs, and so leaves out what each gains by relaxing. An order that alternates from cell to cell is no altermagnet. For each of the 3 distinct ways to double the cell, the one that is most like this order was also run, with no atom moved from this order's own relaxed structure. The lowest of those, which alternates across the (001) planes, lies within 0.5 meV per Cr of it, which is too close to rank. The energy that is given for the best other order counts the lowest of the doubled cells too.", "The splittings leave out spin–orbit coupling, and are between each band and the same band of the other spin at its k-point. A mean splitting is over a mesh of 1,009 k-points that is skewed to keep off the planes where symmetry allows no splitting. The largest splitting found in the top 1 eV of the filled states is 0.046 eV, between −0.05 and 0.00 eV from the valence top, at a point near k = (0.27, 0.27, 1). Bands are paired in order of energy, which understates a splitting where they cross. Here k is in the reciprocal axes of the conventional cell.", "The remaining notes are on the crystal's structure and ground state.", "The lowest calculated mixture of competing phases rests on the fitted energy of Cr, with which that metal's compounds are usually off by 0.1 eV for each of its atoms, and seldom by over 0.3. Alloys and other metal-rich compounds of Cr are left out in r²SCAN+U, and one of them might lower the mixture.", "The magnetic order is undecided, since the lowest states are too close to rank with confidence.", "The gap depends on the order: in r²SCAN+U and on the same k-points, another state, with a net moment of 4.0 μB per formula unit, has a gap that is 0.31 eV narrower."]}, "run_times": {"this_property": ["r²SCAN+U single point with band energies (12 atoms, 200 k-points, bands at 504 k-points, spin-polarised): 97 s on 16 vCPUs (Intel Xeon).", "r²SCAN+U single point (12 atoms, 128 k-points, spin-polarised): 89 s on 4 vCPUs (Intel Xeon).", "r²SCAN+U single point, 3 runs (24 atoms, 64 k-points, spin-polarised): 24 to 44 s each on 16 vCPUs (Intel Xeon), summing to 97 s.", "Together these used 58 vCPU-minutes."]}}